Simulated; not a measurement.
{"formula": "BaPdScS3", "space_group": "Cmcm", "property": "Bader charges", "method": {"name": "r²SCAN, with Bader's analysis of the density", "program": "our DFT code", "known_error": "In our tests on over 100 crystals, our DFT code's and VASP's mean charges of an element differed by 0.01 e in the median, and by about 0.3 e at most, in perchlorates, where our DFT code's match a calculation with all the electrons."}, "notes": ["Sites are numbered by element in the order of the structure's list, and are given only where an element's atoms differ by 0.05 e or more.", "A Bader charge is not an oxidation state: in a salt it's usually smaller, and in an alloy it also counts how the atoms share the space.", "Our own script averages the atoms' charges, and gives any maximum of the density on a bond between two like atoms of a non-metal or metalloid to those atoms.", "Electrons between the atoms, as in an electride, count as an atom's unless the density has a maximum there."], "values": {"mean_charges_e": {"Ba": 1.46, "Pd": 0.06, "Sc": 1.84, "S": -1.12}, "charges_of_unlike_sites_e": {"S1": -0.99, "S2": -1.19}, "mean_basin_volumes_Å3": {"Ba": 25.3, "Pd": 18.0, "Sc": 10.4, "S": 25.9}}, "structure": {"cell": {"a": 3.865, "b": 13.785, "c": 9.87}, "sites": [["Ba", "4c", 0, 0.2511, 0.25], ["Pd", "4c", 0, 0.5267, 0.25], ["Sc", "4a", 0, 0, 0], ["S", "4c", 0, 0.9295, 0.25], ["S", "8f", 0, 0.3709, 0.5483]], "relaxed_in": "r²SCAN", "starting_structure": "a calculated one from the Open Quantum Materials Database"}, "ground_state": {"method": "r²SCAN", "program": "our DFT code", "energy_above_hull_meV_per_atom": 119, "magnetic_order": "none"}, "run_times": {"this_property": ["Our DFT code, r²SCAN single point with Bader charges (12 atoms, 432 k-points): 20 s on 16 vCPUs (AMD EPYC)."]}}